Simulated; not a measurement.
{"fragment": "CH2CCH2", "formula": "C3H4", "covered_by": "Si*, 8 in the cell, or 7.6 a nm²", "face": "δ-Ni₂Si(100)", "about": "Part of a network of reactions for the thermal atomic layer deposition of Ni2Si on itself. The slab was cut from the crystal at rev-vdW-DF2's lattice (a = 5.016, b = 3.715, c = 7.040 Å), and is 6.9 Å thick, with its lowest 44% of atoms held and Ni outermost. In rev-vdW-DF2 it had the lowest surface energy, by only 1 to 3%, of 57 endings of 9 low-index faces that aren't polar, each in its smallest cell, at chemical potentials midway between those of the film's equilibria with its two neighbouring solids. In rev-vdW-DF2's tests of this slab with Cl, CO and an adatom, a finer k-mesh than the energies' moved an energy of adsorption by up to 0.007 eV (0.5%), a wider cell (where the site was the same) by 0.009 eV (0.7%), and more held layers by 0.07 eV (5.0%), where the percentages are of those energies' mean size. The film is taken to be this form of the crystal, though it may grow in another, or be amorphous.", "method": "Plane-wave PAW DFT in our DFT code. rev-vdW-DF2 made the structures and vibrations, from starts that learned potentials proposed, and r²SCAN+rVV10, optB88-vdW and RPBE are single points on those structures. optB88-vdW is close kin to rev-vdW-DF2, so their agreement shows little. RPBE has no dispersion, so it binds large fragments too weakly, to the slab and to each other. A star marks what is adsorbed. Energies are electronic, with no zero-point energy unless they say so. PET-MAD ran with D3 dispersion. The slab is Ni48Si24, with its lowest 32 atoms held, in a cell of 1.05 nm² by 25 Å, with a dipole correction. Its k-mesh is 2×2 shifted for structures and 3×3 for energies, which are extrapolated from a Gaussian smearing of 0.2 eV. Each energy had a search for lower electronic states. rev-vdW-DF2's also tested for a magnet, and the other methods have spin only where it found one. In a bond or a structure the slab's atoms are marked (s) and the layer's (l), and z is from the slab's highest atom under the layer alone. Atoms count as bonded within 1.22 times the sum of their covalent radii plus 0.1 Å, and hollows of different stacking aren't told apart. Wavenumbers are with the slab held still, so by the reduced mass the stretch of a bond to one of its atoms is too low, by up to about half where that atom is much the lighter. The layer is held still too, so the stretch of a heavy atom's bond to one of its light atoms can be several times too low. The layer serves as the surface. Its atoms stay near their places in the lowest arrangement found in which all touch the slab, and none of the slab's moves by over about 1.8 Å. Each energy is taken against that layer alone. Whatever the equation names is added to the whole layer. Whether such a layer would form, or last at a process's temperature, isn't tested here.", "the_layer_alone_in_rev-vdW-DF2": {"copies_by_their_bonds": {"Si to 3 Ni and 3 Si": 8}, "contacts_of_bonding_length_between_copies": {"Si–Si": 4}}, "known_errors": ["Against 9 binding energies of H, O and small molecules on Ru, Rh and Ir, derived from measurements, the mean absolute error was 0.33 eV (29% of the mean size) in rev-vdW-DF2, 0.49 (43%) in r²SCAN+rVV10, 0.33 (29%) in optB88-vdW and 0.29 (25%) in RPBE. In rev-vdW-DF2, all of them were too strong. RPBE's error is mostly that of NH₃ and two alkanes, which it binds too weakly or not at all. In rev-vdW-DF2, 7 differences between them of over 0.2 eV (0.61 on average) were 25% off, and 100% had the right sign. So rev-vdW-DF2 missed our pass mark (0.2 eV and 25%, with differences under 50% off and 85% right in sign). Trends between faces are barely tested. No measured case had a halogen, a precursor or a large ligand, or was on Mo or a compound.", "That check is of clean faces. Among spectators only two values were checked, water's binding among O on Ru and CO's barrier to burning among O on Rh (with 0.44 of a layer, against the measured 0.5), and the mean absolute error was 0.18 eV (20% of the mean size) in rev-vdW-DF2, 0.33 (37%) in r²SCAN+rVV10, 0.18 (21%) in optB88-vdW and 0.27 (30%) in RPBE. These are too few for a pass.", "A lower arrangement may exist. A fragment that is no step's reactant has seldom had such a start.", "Of 161 random states and tops on covered faces, a search twice as long from another seed found one lower by over 0.1 eV for 29 (18%), by 1.12 eV at most, and only a higher one for 25. It found one for 1 of the 2 that had none.", "In 14 random cases with no spin in the narrower cells, VASP's r²SCAN+rVV10 gave the saddles' heights over their two ends within 0.008 eV of this program's on average (1.0% of their mean size), and 0.04 eV at worst."], "search": "The learned potential PET-MAD relaxed 112 starts, and then 64 changes to the lowest. Another learned potential relaxed the lowest again, with more starts. DFT relaxed 5 of the proposed structures.", "reaction": "CH2CCH2(g) → CH2CCH2*", "its_energy_eV": {"covered": {"rev-vdW-DF2": -2.0, "r²SCAN+rVV10": -2.27, "optB88-vdW": -1.92, "RPBE": -1.08, "range": "1.19 eV, 65% of their mean size (0.35 eV without RPBE)", "signs": "agree"}, "clean": {"rev-vdW-DF2": -1.75, "r²SCAN+rVV10": -1.97, "optB88-vdW": -1.63, "RPBE": -0.88}}, "rise_from_the_clean_face_eV": {"rev-vdW-DF2": -0.25, "r²SCAN+rVV10": -0.3, "optB88-vdW": -0.29, "RPBE": -0.2, "range": "0.10 eV, 38% of their mean size (0.05 eV without RPBE)", "signs": "agree"}, "in_rev-vdW-DF2": {"bonded": "C to 1 Si; C to 1 Ni and 1 Si; C to 1 Ni", "bonded_on_the_clean_face": "C to 1 Ni (×2); C to 2 Ni", "bonds_to_the_slab_Å": {"C1–Si(l)": [1.95], "C4–Si(l)": [1.9], "C4–Ni(s)": [2.06], "C5–Ni(s)": [2.15]}, "own_bonds_Å": {"C1–H2": 1.1, "C1–H3": 1.1, "C1–C4": 1.51, "C4–C5": 1.4, "C5–H6": 1.09, "C5–H7": 1.09}, "bader_charge_e": -1.32, "bader_charges_e": {"C1": -0.57, "H2": 0.03, "H3": 0.03, "C4": -0.75, "C5": -0.12, "H6": 0.04, "H7": 0.03}, "work_function_eV": {"the_layer_alone": 4.84, "with_it": 4.36}, "structure_Å": "C1 0.00 0.00 2.54; H2 -0.87 -0.60 2.84; H3 0.68 0.09 3.40; C4 -0.36 1.35 1.96; C5 0.64 2.34 1.96; H6 0.36 3.39 1.87; H7 1.60 2.15 2.44; Si(l) 0.80 -0.87 0.99; Ni(s) 0.37 1.41 0.04; Si(l) -1.92 1.80 0.98"}, "run_times": ["a search for a fragment's layers with the learned potential PET-MAD (97 atoms): 3,870 s on 16 vCPUs (AMD EPYC).", "anneals by molecular dynamics, and relaxations with a learned potential, and not DFT (80 atoms): 73 s on one shared H100.", "relaxations with a learned potential, and not DFT, 2 runs (80 to 87 atoms): 1 to 23 s each on one shared H100.", "rev-vdW-DF2 relaxation of a slab in our DFT code, 10 runs (80 to 87 atoms): 43 to 145 s each on 16 vCPUs (AMD EPYC, Intel Xeon).", "rev-vdW-DF2 single point on a slab in our DFT code, with a search for lower electronic states, 4 runs (80 to 87 atoms): 24 to 313 s each on 16 vCPUs (AMD EPYC).", "a search for a fragment's poses with the learned potential PET-MAD (87 atoms): 541 s on 16 vCPUs (AMD EPYC).", "r²SCAN+rVV10 single point on a slab in our DFT code, with a search for lower electronic states, 2 runs (80 to 87 atoms): 166 to 229 s each on 16 vCPUs (AMD EPYC, Intel Xeon).", "optB88-vdW single point on a slab in our DFT code, with a search for lower electronic states, 2 runs (80 to 87 atoms): 67 to 91 s each on 16 vCPUs (Intel Xeon).", "RPBE single point on a slab in our DFT code, with a search for lower electronic states, 2 runs (80 to 87 atoms): 62 to 122 s each on 16 vCPUs (AMD EPYC, Intel Xeon).", "rev-vdW-DF2 force constants of an adsorbate by finite differences in our DFT code, 2 runs (87 atoms): 225 to 503 s each on 16 vCPUs (AMD EPYC, Intel Xeon)."]}